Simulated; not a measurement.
{"formula": "KCl", "space_group": "Fm-3m", "property": "the optical frequencies, with the atoms that move in each", "method": {"name": "lattice dynamics at Γ, starting from the crystal as relaxed in B3LYP", "program": "our DFT code", "run_in": "B3LYP", "as_run": ["Our DFT code calculated the vibrations at Γ by perturbation theory in B3LYP, for the relaxed crystal."], "in_general": "The harmonic frequencies at the zone centre of the primitive cell are calculated in the ground state's own method and magnetic order, for a metal or an insulator. They leave out the longitudinal shift, anharmonicity and the rest of the zone, so they can't show that a crystal is stable. Against 15 or more crystals' measurements, r²SCAN's and HSE06's highest frequency was typically 2 or 3% off, more if soft. Our DFT code gives the force constants, or VASP the forces on displaced atoms, from which our own scripts take them. The scripts impose the crystal's symmetry and the acoustic sum rule, and find the modes."}, "notes": ["Our DFT code calculated the vibrations at Γ by perturbation theory in B3LYP, for the relaxed crystal."], "values": {"lowest_optical_vibration_at_Γ_in_cm⁻¹": 127, "highest_vibration_at_Γ_without_the_longitudinal_shift_in_cm⁻¹": 127}, "structure": {"cell": {"a": 6.399}, "sites": [["K", "4a", 0, 0, 0], ["Cl", "4b", 0.5, 0.5, 0.5]], "relaxed_in": "B3LYP", "starting_structure": "a measured one from the Crystallography Open Database"}, "notes_on_the_results": {"notes": ["Optical vibrations at Γ in cm⁻¹: 127 (×3). Its kinetic energy is 52% Cl and 48% K. In a polar crystal these are the transverse frequencies.", "Each element's frequency in cm⁻¹, if one of its atoms moved in every primitive cell, all in step, with the other atoms held, as a root mean square over sites and directions: K 88 and Cl 92. The root mean square of all the frequencies at Γ, with the three acoustic ones as zero, is 90 cm⁻¹."]}, "run_times": {"this_calculation": ["Our DFT code, B3LYP DFPT Γ-point phonons with their ground state (2 atoms, 5×5×5 k-mesh): 96 s on 16 vCPUs (Intel Xeon)."]}}